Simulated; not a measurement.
{"formula": "Li4Ag3SrF12", "space_group": "Im-3", "property": "effective masses", "method": {"name": "r²SCAN without spin–orbit coupling or phonons, as the bare bands' conductivity masses, averaged over each edge's carriers at 300 K", "program": "The DFT code and BoltzTraP2 26.3.1"}, "notes": ["The distance to the next band is the least at one k-point, among the states within 0.1 eV of the edge.", "A density-of-states mass is that of one band with both spins which would hold as many carriers.", "Spin–orbit coupling splits a degenerate valence top, and in our tests on nine cubic crystals made the holes' density-of-states mass 1.8 times lighter.", "The moments are held in their order, which a real crystal may have lost at 300 K. Another order, even of nearly the same energy, can halve or double a heavy mass.", "Values are capped at 50 mₑ. A heavier mass is only rough, and the interpolation's noise can make it far too light.", "Coordinates of k are in the reciprocal axes of the conventional cell.", "The remaining notes are on the crystal's structure and ground state.", "r²SCAN can choose the wrong magnetic order, or give one to a crystal that really has none."], "caution": "Some of these results are doubtful; see the notes after them.", "values": {"electron_mass_mₑ": "over 50", "electron_density_of_states_mass_mₑ": 49, "effective_density_of_conduction_states_at_300_K_per_cm3": 8.6e+21, "conduction_bottom_at": "near k = (0.57, 0, 0.25)", "distance_to_the_next_conduction_band_of_its_spin_eV": 0.0, "distance_to_the_conduction_bottom_of_the_other_spin_eV": 3.59, "hole_mass_mₑ": "over 50", "hole_density_of_states_mass_mₑ": "over 50", "valence_top_at": "Γ", "distance_to_the_next_valence_band_of_its_spin_eV": 0.0, "distance_to_the_valence_top_of_the_other_spin_eV": 0.5}, "structure": {"cell": {"a": 7.614}, "sites": [["Li", "8c", 0.25, 0.25, 0.25], ["Ag", "6b", 0, 0.5, 0.5], ["Sr", "2a", 0, 0, 0], ["F", "24g", 0, 0.185, 0.2948]], "relaxed_in": "r²SCAN", "starting_structure": "a calculated one from the Alexandria database"}, "ground_state": {"method": "r²SCAN", "program": "dft", "energy_above_hull_meV_per_atom": 0, "magnetic_order": "ferromagnetic", "kind_of_order_is_decided_in_this_method": false}, "notes_on_the_results": {"notes": ["Electrons, whose edge lies at a point near k = (0.57, 0, 0.25): 460 mₑ in all directions. Their density-of-states mass, that of one band with both spins which would hold as many carriers as all their valleys do, is 49.1 mₑ. At the edge's own wavevector, the next band of its spin lies 0.01 eV higher. Among the states within 0.1 eV of the edge, that vertical distance falls to zero. The other spin's edge lies about 3.59 eV higher.", "Holes, whose edge lies at Γ: 480 mₑ in all directions. Their density-of-states mass, that of one band with both spins which would hold as many carriers as all their valleys do, is 50 mₑ. Three bands of one spin meet at the edge, to within 5 meV. The other spin's edge lies about 0.50 eV lower.", "HSE06 puts the valence top near k = (0.57, 0, 0.25), so the holes' masses may differ from these.", "The gap of these bands, 1.40 eV, is well under HSE06's, 3.15, so their edges may be other states than the real ones, or have other shapes.", "The interpolation failed our checks on a uniform k-mesh of 256 points, so these masses are from one of 2,197, with any finer points near the band edges.", "A check of the slopes at some points suggests that the interpolation makes the holes about 11% too heavy.", "The remaining notes are on the crystal's structure and ground state.", "The magnetic order is undecided, since the lowest states are too close to rank with confidence.", "Without a U, the gap in r²SCAN of a compound with moments on an open d shell can be several times too narrow."], "on_the_method": {"known_error": "We have no test on magnets or on bands as narrow as its electrons' and holes', whose masses depend strongly on the functional, and whose real carriers often hop as small polarons."}}, "run_times": {"this_property": ["r²SCAN single point with band energies, 15 runs (20 atoms, 6×6×6 k-mesh, spin-polarised): from 7 s (bands at 40 k-points) to 52 s (bands at 320 k-points) on 16 vCPUs, summing to 5.5 min.", "BoltzTraP2, band interpolation and Boltzmann transport, 3 runs (20 atoms, 7 bands): from 5 s (23 irreducible k-points) to 7 s (119 irreducible k-points) on 4 vCPUs, summing to 18 s.", "Together these used 89 vCPU-minutes."]}}